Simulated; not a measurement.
{"formula": "SnS", "space_group": "Pnma", "property": "one free layer's structure and bands, and the energy to peel it off the crystal", "method": {"name": "r²SCAN+rVV10, with HSE06 for the gap that is marked so", "program": "dft", "known_error": "In our tests its exfoliation energies lay within the wide scatter of measurements for three crystals and 35% under the one measurement for a fourth, the gaps of 11 monolayers were on average a fifth narrower than tunnelling spectra give on a substrate (which itself narrows them), and the ionisation energies of three dichalcogenides were within 0.15 eV of the usual values on a substrate, so that with the narrow gaps their affinities came out 0.4 to 0.6 eV too large, while wide-gap BN's ionisation energy was 1.5 eV too small. Those tests were all without HSE06."}, "notes": ["X lies along the layer's a, and Y along its b.", "The layer's other figures leave out spin–orbit coupling.", "The layer was relaxed with about 14 Å of vacuum between its images, keeping its symmetry, and wasn't tested for distortions or unstable vibrations. Its cell is converged to about 0.3% by its stress, with any steps made between relaxations in fixed cells.", "The space group and the ground state are the bulk crystal's, as are the sizes of the errors in the later notes, though their warnings about the method hold for the layer too."], "caution": "Some of these results are doubtful; see the notes after them.", "structure": {"free_layer": {"layer_group_in_its_standard_setting": "pm2_1n", "cell": {"a": 3.958, "b": 4.352, "gamma": 90.0}, "columns": ["element", "x", "y", "height_Å"], "atoms": [["Sn", 0.0, 0.0506, -1.481], ["Sn", 0.5, 0.5506, 1.481], ["S", 0.5, 0.4494, -1.049], ["S", 0.0, 0.9494, 1.049]], "relaxed_in": "r²SCAN+rVV10"}, "bulk_crystal": {"cell": {"a": 11.177, "b": 3.956, "c": 4.444}, "sites": [["Sn", "4c", 0.1186, 0.25, 0.1289], ["S", "4c", 0.3501, 0.25, 0.0154]], "relaxed_in": "r²SCAN+rVV10", "starting_structure": "a measured one from the Crystallography Open Database"}}, "values": {"exfoliation_energy_meV_per_Å2": 31.2, "exfoliation_energy_meV_per_atom": 137, "layer_band_gap_eV": 1.87, "layer_gap_is_direct": null, "layer_least_direct_gap_eV": 1.93, "layer_least_direct_gap_at": "Γ", "layer_band_gap_hse06_eV": 2.22, "layer_band_gap_with_spin_orbit_eV": 1.78, "layer_ionisation_energy_eV": 4.95, "layer_electron_affinity_eV": 3.08, "layer_magnetic_order": "none", "layer_thickness_between_outermost_nuclei_Å": 2.96, "layer_strain_when_freed_percent": {"least": -2.1, "greatest": 0.1}, "layer_spacing_in_the_crystal_Å": 5.59, "shortest_contact_between_layers_Å": 3.39}, "ground_state": {"method": "r²SCAN+rVV10", "program": "dft", "energy_above_hull_meV_per_atom": 0, "magnetic_order": "none"}, "notes_on_the_results": {"notes": ["The layer's gap comes out indirect, with its valence top at Γ and its conduction bottom at a point 0.8 of the way from Γ to X, but by under 0.1 eV, too little for the method to settle.", "In HSE06, by the DFT code, at the same positions and without spin–orbit coupling, the layer's gap is 2.22 eV, indirect by 0.12 eV. The crystal's gap in HSE06 is 1.18 eV.", "In the DFT code's r²SCAN+rVV10, the layer's gap is 1.78 eV with spin–orbit coupling and 1.87 eV without.", "The shortest contact between the crystal's layers is Sn–S, which may be partly a chemical bond, unlike those in the van der Waals crystals of our tests.", "The remaining notes are on the crystal's structure and ground state.", "At its size, the gap in r²SCAN+rVV10 is typically 20 to 40% too narrow, by our tests, and can be under half the real one."]}, "run_times": {"this_property": ["r²SCAN+rVV10 single point, 9 runs: from 11 s to 42 s (both of those: 8 atoms, 224 k-points) on 4 vCPUs, summing to 3.8 min.", "r²SCAN+rVV10 single point (8 atoms, 224 k-points): 14 s on 16 vCPUs (AMD EPYC).", "r²SCAN+rVV10 relaxation in a fixed cell, 5 runs (4 atoms, 56 k-points, cell with vacuum): from 24 s (4 steps) to 56 s (7 steps) on 4 vCPUs, summing to 3.1 min.", "r²SCAN+rVV10 single point with band energies, 6 runs (4 atoms, cell with vacuum): from 8 s (36 k-points, bands at 8 k-points) to 30 s (36 k-points, bands at 60 k-points) on 4 vCPUs, summing to 96 s.", "HSE06 single point with band energies, 2 runs: 42 s (4 atoms, 36 k-points, bands at 7 k-points) and 1.9 min (8 atoms, 72 k-points, bands at 8 k-points) on 16 vCPUs.", "r²SCAN+rVV10+SOC single point with band energies (4 atoms, 24 k-points, bands at 14 k-points, cell with vacuum): 44 s on 4 vCPUs (Intel Xeon).", "Together these used 82 vCPU-minutes."]}}